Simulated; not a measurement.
{"formula": "Rb3NaZn2H8", "space_group": "P-3m1", "property": "relaxed structure and formation energy", "method": {"name": "r²SCAN", "program": "dft", "known_error": "On compounds other than oxides and halides in our tests, it missed measured formation enthalpies by 0.06 eV per atom and volumes by 1.6% on average. Its competing phases and elements may have used any of our builds. Put on one zero, their energies agreed within 0.13 meV per atom in nine of ten, but about one magnetic run in fifty ended in another state."}, "notes": ["A learned potential took the relaxation's first steps, and DFT finished it. No distortion of lower symmetry was looked for, except any that an order of spins or orbitals brings, so the crystal may be unstable against one.", "The hull is built from a list of measured and predicted phases of these elements, in the same method. Most of those were relaxed by a learned potential and then loosely by DFT, which in a few left the potential's cell as it was.", "The formation energy leaves out zero-point energy, which matters with so much hydrogen.", "A label such as Rb1 counts that element's sites, in the structure's order.", "The formation energy is relative to bcc Rb, bcc Na, hcp Zn and H₂ molecules.", "Our list of phases has no other structure of this formula, so none was compared.", "The gap in r²SCAN is typically 20 to 30% too narrow, by our tests."], "structure": {"cell": {"a": 5.925, "c": 7.83}, "sites": [["Rb", "1a", 0, 0, 0], ["Rb", "2d", "1/3", "2/3", 0.3165], ["Na", "1b", 0, 0, 0.5], ["Zn", "2d", "1/3", "2/3", 0.7556], ["H", "2d", "1/3", "2/3", 0.9609], ["H", "6i", 0.183, 0.817, 0.676]], "relaxed_in": "r²SCAN", "before_relaxation": {"source": "a calculated one, made by putting other elements into a structure from the Materials Project or the Crystallography Open Database and relaxing it with the learned potential PET-OMat", "space_group": "P-3m1", "cell": {"a": 6.039, "c": 7.861}, "sites": [["Rb", "1a", 0, 0, 0], ["Rb", "2d", "1/3", "2/3", 0.3192], ["Na", "1b", 0, 0, 0.5], ["Zn", "2d", "1/3", "2/3", 0.7591], ["H", "2d", "1/3", "2/3", 0.9658], ["H", "6i", 0.184, 0.816, 0.6774]]}}, "values": {"formation_energy_eV_per_atom": -0.301, "energy_above_hull_meV_per_atom": 1, "cohesive_energy_eV_per_atom": 2.08, "band_gap_eV": 4.36, "gap_is_direct": true, "least_direct_gap_eV": 4.36, "density_g_per_cm3": 2.92, "volume_Å3_per_atom": 17.0, "magnetic_order": "none", "dimensions_of_bonding": 3, "is_polar": false, "nearest_neighbours_Å": {"Zn–H": 1.61, "Na–H": 2.33, "Rb–H": 2.78}, "neighbours": {"Rb1": "12 H (6 at 3.16 and 6 at 3.43 Å)", "Rb2": "10 H (1 at 2.78, 6 at 2.97 and 3 at 3.21 Å)", "Na": "6 H at 2.33 Å [NaH₆ octahedron]", "Zn": "4 H (1 at 1.61 and 3 at 1.66 Å) [ZnH₄ tetrahedron]", "H1": "1 Zn at 1.61 Å and 4 Rb (1 at 2.78 and 3 at 3.43 Å)", "H2": "1 Zn at 1.66 Å, 1 Na at 2.33 Å and 4 Rb (2 at 2.97, 1 at 3.16 and 1 at 3.21 Å)"}, "shortest_distances_of_other_pairs_Å": {"Rb–Zn": 3.44, "Rb–Na": 3.71, "Na–Zn": 3.96}, "lowest_mixture_of_other_formulas": [{"formula": "Rb2ZnH4", "space_group": "Pnma", "share_of_atoms": 0.75, "formation_energy_eV_per_atom": -0.325, "structure_is_from": "the Materials Project"}, {"formula": "Na2ZnH4", "space_group": "Pnma", "share_of_atoms": 0.25, "formation_energy_eV_per_atom": -0.232, "structure_is_by_analogy": true}], "energy_above_that_mixture_meV_per_atom": 1}, "notes_on_the_results": {"notes": ["Through its 6 H, Na shares corners with 6 Zn. Through its 4 H, Zn shares corners with 3 Na. That count leaves out Rb.", "No moments survive from a start with parallel spins.", "The band gap is direct, at Γ."]}, "run_times": {"relaxation_and_ground_state": ["r²SCAN single point, 2 runs (14 atoms): 11 s (48 k-points, spin-polarised) and 12 s (240 k-points) on 4 vCPUs (Intel Xeon).", "r²SCAN relaxation (14 atoms, 48 k-points, 4 steps): 14 s on 4 vCPUs (Intel Xeon).", "r²SCAN single point with band energies, 3 runs (14 atoms, 48 k-points): from 7 s (bands at 8 k-points) to 12 s (bands at 39 k-points) on 4 vCPUs (Intel Xeon), summing to 30 s.", "Together these used 4.5 vCPU-minutes."]}}